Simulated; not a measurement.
{"formula": "K2BaSbF", "space_group": "P4/mmm", "property": "electric field gradients and quadrupole couplings", "method": {"name": "r²SCAN+rVV10", "program": "dft", "known_error": "In our tests on 74 crystals, 83 quadrupole couplings of various elements lay typically 10% from the measured ones, and within 25% four times in five, though small ones can be far off."}, "notes": ["The gradients are for atoms at rest. Vzz is the tensor's principal value of largest size. A coupling is the size of eQVzz/h, for the isotope's tabulated quadrupole moment Q (Stone, IAEA, INDC(NDS)-0833, 2021).", "Spin–orbit coupling is left out, which can move the gradients at and beside Sb. In our tests it moved some heavy elements' by next to nothing, and Bi's in Bi₂Se₃ by over half.", "The remaining notes are on the crystal's structure and ground state.", "Without spin–orbit coupling, a narrow gap in r²SCAN+rVV10 of a compound of Sb, Te, Hg or Tl can be too wide as well as too narrow.", "With spin–orbit coupling a gap in r²SCAN+rVV10 is usually too narrow, so it needn't be nearer the real one than the gap without."], "values": {"sites": {"K": {"Vzz_1e21_V_per_m2": -0.73, "asymmetry": 0.12, "isotope": "39K", "quadrupole_coupling_size_MHz": 1.06, "highest_NQR_line_MHz": 0.533}, "Ba": {"Vzz_1e21_V_per_m2": 6.91, "asymmetry": 0.0, "isotope": "137Ba", "quadrupole_coupling_size_MHz": 39.4, "highest_NQR_line_MHz": 19.7}, "Sb": {"Vzz_1e21_V_per_m2": 4.02, "asymmetry": 0.0, "Vzz_axis": "along c", "isotope": "121Sb", "quadrupole_coupling_size_MHz": 52.8, "highest_NQR_line_MHz": 15.8}, "F": {"Vzz_1e21_V_per_m2": 1.85, "asymmetry": 0.0}}}, "structure": {"cell": {"a": 5.177, "c": 5.556}, "sites": [["K", "2e", 0, 0.5, 0.5], ["Ba", "1a", 0, 0, 0], ["Sb", "1c", 0.5, 0.5, 0], ["F", "1b", 0, 0, 0.5]], "relaxed_in": "r²SCAN+rVV10", "starting_structure": "a calculated one from the Alexandria database"}, "ground_state": {"method": "r²SCAN+rVV10", "program": "dft", "energy_above_hull_meV_per_atom": 0, "magnetic_order": "none"}, "notes_on_the_results": {"notes": ["By Löwdin's projections, Sb's p orbital along the axis of Vzz holds 1.51 electrons, and the two across it 1.44 each on average. These counts move charge from anions to cations, so they compare only between sites with like neighbours, and to about 0.03 electron. In our tests an imbalance of under 0.2 electron followed the gradient poorly."]}, "run_times": {"this_property": ["r²SCAN+rVV10 single point with electric field gradients (5 atoms, 250 k-points): 10 s on 4 vCPUs (Intel Xeon).", "r²SCAN+rVV10 single point (5 atoms, 250 k-points): 11 s on 4 vCPUs (Intel Xeon).", "Together these used 84 vCPU-seconds."]}}